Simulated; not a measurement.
{"formula": "TiVRu2", "space_group": "Fm-3m", "property": "Bader charges", "method": {"name": "r²SCAN, with Bader's analysis of the density", "program": "our DFT code", "known_error": "In our tests on over 100 crystals, our DFT code's and VASP's mean charges of an element differed by 0.01 e in the median, and by about 0.3 e at most, in perchlorates, where our DFT code's match a calculation with all the electrons."}, "notes": ["A Bader charge is not an oxidation state: in a salt it's usually smaller, and in an alloy it also counts how the atoms share the space.", "Our own script averages the atoms' charges, and gives any maximum of the density on a bond between two like atoms of a non-metal or metalloid to those atoms.", "Electrons between the atoms, as in an electride, count as an atom's unless the density has a maximum there.", "The remaining notes are on the crystal's structure and ground state.", "r²SCAN can give a metal moments that are too large, or that the real one lacks, and can choose the wrong order."], "caution": "The crystal's structure or ground state is in some doubt; see the notes after the results.", "values": {"mean_charges_e": {"Ti": 1.45, "V": 1.08, "Ru": -1.26}, "mean_basin_volumes_Å3": {"Ti": 8.8, "V": 9.7, "Ru": 18.5}}, "structure": {"cell": {"a": 6.056}, "sites": [["Ti", "4a", 0, 0, 0], ["V", "4b", 0.5, 0.5, 0.5], ["Ru", "8c", 0.25, 0.25, 0.25]], "relaxed_in": "r²SCAN", "starting_structure": "a calculated one from the Materials Project"}, "ground_state": {"method": "r²SCAN", "program": "our DFT code", "energy_above_hull_meV_per_atom": 38, "magnetic_order": "antiferromagnetic"}, "notes_on_the_results": {"notes": ["The remaining notes are on the crystal's structure and ground state.", "In its magnetic order, a distortion strains the crystal by up to 0.4%, which is averaged out in the structure that is given."]}, "run_times": {"this_property": ["Our DFT code, r²SCAN single point with Bader charges (8 atoms, 2,048 k-points, spin-polarised): 46 s on 16 vCPUs (AMD EPYC)."]}}